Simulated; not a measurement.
{"formula": "NdAuSb2", "space_group": "P4/nmm", "property": "electric field gradients and quadrupole couplings", "method": {"name": "r²SCAN+rVV10", "program": "our DFT code", "known_error": "These runs use's own PAW data, which differ from the ground state's."}, "notes": ["The gradients are for atoms at rest. Vzz is the tensor's principal value of largest size. A coupling is the size of eQVzz/h, for the isotope's tabulated quadrupole moment Q (Stone, IAEA, INDC(NDS)-0833, 2021). A site's number counts its element's sites in the structure's order.", "Spin–orbit coupling is left out, which can move the gradients at and beside Au and Sb. In our tests it moved some heavy elements' by next to nothing, and Bi's in Bi₂Se₃ by over half.", "In our tests on five metals of lanthanides with 4f in the core, each relaxed in both codes, our DFT code's and VASP's gradients at atoms other than the lanthanide and Pt differed by up to a quarter, and small ones and their asymmetries by more.", "Any hyperfine field from the 4f moments of Nd is left out.", "The remaining notes are on the crystal's structure and ground state.", "Nd is calculated as trivalent, with its 4f electrons held in the core, so their moment and levels are left out. Its PAW file is pslibrary's, regenerated with an added f projector that was set by agreement with VASP.", "The ground state's values with spin–orbit coupling are our DFT code's without it, plus the changes that VASP finds in r²SCAN, since our DFT code can't add it with our PAW files that hold 4f electrons in the core."], "caution": "Some of these results are doubtful; see the notes after them.", "values": {"sites": {"Nd": {"Vzz_1e21_V_per_m2": null}, "Au": {"Vzz_1e21_V_per_m2": -2.02, "asymmetry": 0.0, "Vzz_axis": "along c", "isotope": "197Au", "quadrupole_coupling_size_MHz": 26.8, "highest_NQR_line_MHz": 13.4}, "Sb1": {"Vzz_1e21_V_per_m2": -38.5, "asymmetry": 0.0, "isotope": "121Sb", "quadrupole_coupling_size_MHz": 506, "highest_NQR_line_MHz": 152}, "Sb2": {"Vzz_1e21_V_per_m2": 13.6, "asymmetry": 0.0, "isotope": "121Sb", "quadrupole_coupling_size_MHz": 178, "highest_NQR_line_MHz": 53.4}}}, "structure": {"origin_choice": 2, "cell": {"a": 4.388, "c": 10.415}, "sites": [["Nd", "2c", 0.25, 0.25, 0.2566], ["Au", "2a", 0.75, 0.25, 0], ["Sb", "2b", 0.75, 0.25, 0.5], ["Sb", "2c", 0.25, 0.25, 0.8262]], "relaxed_in": "r²SCAN+rVV10", "starting_structure": "a calculated one from the Materials Project"}, "ground_state": {"method": "r²SCAN+rVV10", "program": "our DFT code", "energy_above_hull_meV_per_atom": 34, "magnetic_order_without_4f_moments": "none"}, "notes_on_the_results": {"notes": ["In 10²¹ V/m², Vzz comes out as +0.19 (asymmetry 0.00) at Nd. That isn't given as a value, since the 4f electrons are frozen as a round shell, which leaves out their own gradient.", "By Löwdin's projections in our DFT code, Au's d orbitals hold 9.70 electrons, and dxy + dx²−y² − (dxz + dyz)/2 − dz² is +0.04, with z along the axis of Vzz. These counts move charge from anions to cations, so they compare only between sites with like neighbours, and to about 0.03 electron. A positive imbalance makes Vzz more positive, but uneven p orbitals, which aren't counted, often outweigh it.", "The gradient at Au is less sure than the known error says. Those of linear gold(I) were 11 to 38% too small, and those of square-planar gold(III) up to 1.9 mm/s off, most of all where the measured one is near zero.", "At Sb1 and Sb2, a coarser mesh of k-points may change the gradient by up to a quarter, or by 0.04 × 10²¹ V/m² where it is small."]}, "run_times": {"this_property": ["Our DFT code, r²SCAN+rVV10 single point with electric field gradients (8 atoms, 1,960 k-points): 1.8 min on 4 vCPUs (Intel Xeon).", "Our DFT code, r²SCAN+rVV10 single point with electric field gradients on a coarser k-mesh as a check (8 atoms, 968 k-points): 45 s on 4 vCPUs (Intel Xeon).", "Our DFT code, r²SCAN+rVV10 single point (8 atoms, 432 k-points): 31 s on 4 vCPUs (AMD EPYC).", "Together these used 12 vCPU-minutes."]}}